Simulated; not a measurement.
{"formula": "Tl2Te3", "space_group": "Cc", "property": "the band gap in LAK, TASK, mTASK or HLE17, semilocal stand-ins for a hybrid", "method": {"name": "a meta-GGA made for gaps, starting from the crystal as relaxed in r²SCAN+rVV10", "program": "VASP 6.6.1", "settings": {"functional": "HLE17"}, "run_in": "HLE17", "in_general": "Each meta-GGA is self-consistent on the ground state's structure and magnetic order, without spin–orbit coupling. In our tests against measured gaps, mean errors for s–p semiconductors and wide-gap insulators were: TASK +0.1 and −0.5 eV, mTASK +0.4 and +0.5, LAK −0.2 and −2.4, HLE17 −0.3 and −1.7, and r²SCAN −0.6 and −2.5. All were low for oxides with empty d shells, and TASK averaged −0.7 in oxides and fluorides. VASP gives the levels, and our own scripts find the band edges. Any check in GPAW calls Libxc through a wrapper of our own for LAK and HLE17, and makes some of its PAW files afresh.", "caveats": ["HLE17's authors scaled its exchange and correlation empirically, partly to match semiconductors' measured band gaps, and this crystal may have been among those used."]}, "structure": {"cell": {"a": 12.005, "b": 6.732, "c": 10.298, "beta": 123}, "sites": [["Tl", "4a", 0, 0.0127, 0], ["Tl", "4a", 0.0747, 0.4112, 0.7403], ["Te", "4a", 0.266, 0.2326, 0.5206], ["Te", "4a", 0.2852, 0.3537, 0.1375], ["Te", "4a", 0.3308, 0.0511, 0.8013]], "relaxed_in": "r²SCAN+rVV10", "starting_structure": "a calculated one from the Materials Project"}, "values": {"band_gap_in_HLE17_in_eV": 0.66, "excess_of_the_least_direct_gap_over_the_band_gap_in_HLE17_in_eV": 0.3}, "notes_on_the_results": {"notes": ["Band gap in HLE17, by VASP, on the structure that r²SCAN+rVV10 gave: 0.66 eV, indirect, from a point near k = (0.42, 0, −0.58) to a point near k = (0, 0.42, 0). The least direct gap is 0.96 eV, at a point near k = (0.16, 0.53, −0.02). Here k is in the reciprocal axes of the conventional cell.", "Band gap in r²SCAN+rVV10 itself, by our DFT code in the ground state: 0.51 eV, indirect, from a point near k = (0.42, 0, −0.56) to a point near k = (0, 0.44, 0)."]}, "run_times": {"this_calculation": ["VASP, HLE17 ground state and band-edge search (10 atoms, 60 k-points): 7.8 min on 16 vCPUs (AMD EPYC)."]}}